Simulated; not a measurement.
{"formula": "Y5Fe2Bi", "space_group": "I4/mcm", "property": "magnetic moments under pressure", "method": {"name": "r²SCAN, from cells of slightly less and more volume with the shape and atoms relaxed, at 0 K", "program": "dft", "known_error": "In our tests of r²SCAN on three strongly magnetic metals, the net moment's fall with pressure was within 12% of the measured one in two of them, but three times too small in YFe₂, and in 29 crystals whose d ln m/d ln V was 1 or more, another meta-GGA found no magnetic order in half, and typically differed by a factor of two in the rest."}, "notes": ["The values leave out spin–orbit coupling.", "The remaining notes are on the crystal's structure and ground state.", "r²SCAN puts the magnetic metals Cr, Fe and Co too low in energy beside many of their compounds, so one that has been made can seem unstable, most of all where that element is among its competing phases.", "r²SCAN can give a metal moments that are too large, or that the real one lacks, and can choose the wrong order."], "caution": "The crystal's structure or ground state is in some doubt; see the notes after the results.", "values": {"log_moment_slope_with_log_volume": 0.65, "hydrostatic_bulk_modulus_GPa": 53.1}, "structure": {"cell": {"a": 7.554, "c": 14.875}, "sites": [["Y", "4c", 0, 0, 0], ["Y", "16l", 0.1675, 0.6675, 0.1346], ["Fe", "8h", 0.3853, 0.8853, 0], ["Bi", "4a", 0, 0, 0.25]], "relaxed_in": "r²SCAN", "starting_structure": "a calculated one from the Alexandria database"}, "ground_state": {"method": "r²SCAN", "program": "dft", "energy_above_hull_meV_per_atom": 64, "magnetic_order": "antiferromagnetic"}, "notes_on_the_results": {"notes": ["With 2% less and more volume (steps of 0.02 in ln V), and the shape and atoms relaxed, in the same magnetic order, the pressure changes by +1.10 and −1.02 GPa, which is a bulk modulus of 53.1 GPa. Each 1% of volume changes a by 0.24% and c by 0.52%.", "The integral of the spin density's size, which is 1.16 μB per atom, changes by −1.40% when squeezed and by +1.21% when stretched, so d ln m/d ln V is 0.65.", "The remaining notes are on the crystal's structure and ground state.", "In its magnetic order, a distortion strains the crystal by up to 1.4% and shifts atoms by up to 0.05 Å, which is averaged out in the structure that is given."]}, "run_times": {"this_property": ["r²SCAN relaxation in a fixed cell, 8 runs (32 atoms, 128 k-points, spin-polarised): from 5.8 min (3 steps) to 21 min (4 steps) on 16 vCPUs (Intel Xeon), summing to 75 min."]}}